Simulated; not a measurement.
{"step": "Si3H8* → SiH3SiH2SiH2* + H*", "covered_by": "Me-amd*, 5 in the cell, or 3.2 a nm²", "abbreviations": {"Me-amd": "N,N'-dimethylacetamidinate, C4H9N2"}, "face": "CoSi(100)", "about": "Part of a network of reactions for the thermal atomic layer deposition of CoSi on itself. The slab was cut from the crystal at rev-vdW-DF2's lattice (a = 4.419 Å), and is 7.5 Å thick, with its lowest 50% of atoms held and Co and Si outermost. In rev-vdW-DF2 it had the lowest surface energy, by only 1 to 3%, of 29 endings of 6 low-index faces that aren't polar, each in its smallest cell, at chemical potentials midway between those of the film's equilibria with its two neighbouring solids. In rev-vdW-DF2's tests of this slab with Cl, CO and an adatom, a finer k-mesh than the energies' moved an energy of adsorption by up to 0.008 eV (0.5%), a wider cell (where the site was the same) by 0.005 eV (0.3%), and more held layers by 0.01 eV (0.7%), where the percentages are of those energies' mean size. The clean slab has no moment in rev-vdW-DF2, but r²SCAN+rVV10 has a magnetic state that is 20 meV an atom lower, which isn't used.", "method": "Plane-wave PAW DFT in our DFT code. rev-vdW-DF2 made the structures and vibrations, from starts that learned potentials proposed, and r²SCAN+rVV10, optB88-vdW and RPBE are single points on those structures. optB88-vdW is close kin to rev-vdW-DF2, so their agreement shows little. RPBE has no dispersion, so it binds large fragments too weakly, to the slab and to each other. A star marks what is adsorbed. Energies are electronic, with no zero-point energy unless they say so. PET-MAD ran with D3 dispersion. The slab is Co64Si64, with its lowest 64 atoms held, in a cell of 1.56 nm² by 27.5 Å, with a dipole correction. Its k-mesh is 2×2 shifted for structures and 2×2 shifted for energies, which are extrapolated from a Gaussian smearing of 0.2 eV. Each energy had a search for lower electronic states. rev-vdW-DF2's also tested for a magnet, and the other methods have spin only where it found one. In a bond or a structure the slab's atoms are marked (s) and the layer's (l), and z is from the slab's highest atom under the layer alone. Atoms count as bonded within 1.22 times the sum of their covalent radii plus 0.1 Å, and hollows of different stacking aren't told apart. Wavenumbers are with the slab held still, so by the reduced mass the stretch of a bond to one of its atoms is too low, by up to about half where that atom is much the lighter. The layer is held still too, so the stretch of a heavy atom's bond to one of its light atoms can be several times too low. The layer's copies are spectators, and whatever the equation names is added to them. Every structure has that same count, which stay whole on the slab but are arranged anew, and its energy is taken against the layer alone, as its own search arranged it, which needn't be the lowest way. What is added can squeeze the spectators into the rest of a small cell, which can cost more than on a wide face at this coverage. Only a metal atom that is added, bare or in a complex, may bond to spectators, and not if one of its ligands is their like. Any other bond to one counts as another species, and so as another step. Whether such a layer would form, or last at a process's temperature, isn't tested here. Each reactant and product is at its lowest found, in a cell of its own with the whole layer. But Si3H8* was sought by landing the free molecule, so a lower form may lie behind a barrier. A path may pass through such a form, and the values still count from the given one.", "the_layer_alone_in_rev-vdW-DF2": {"copies_by_their_bonds": {"N to 1 Co; N to 1 Si": 5}}, "search": "The learned potential PET-MAD began 18 scans and 40 guesses with the bonds half made, tried tops in 64 further arrangements of the spectators, and refined the lowest. DFT tried 2 of its lowest paths, and a lower one may exist. Moves between sites, of the spectators too, are taken to be faster than the step.", "known_errors": ["Against 15 barriers of small molecules on Ru, Rh, Ir and NiAl, derived from measurements (three are those of functionals that match molecular beams, one of them RPBE), the mean absolute error was 0.41 eV (46% of the mean size) in rev-vdW-DF2, 0.50 (55%) in r²SCAN+rVV10, 0.35 (39%) in optB88-vdW and 0.16 (18%) in RPBE. On average rev-vdW-DF2 put the 7 from the gas 0.56 eV (77%) too low, the 5 splittings on the surface 0.29 eV (31%) too low and the 3 recombinations 0.28 eV (22%) too high. In rev-vdW-DF2, 29 differences between them of over 0.2 eV (0.87 on average) were 58% off, and 86% had the right sign. So rev-vdW-DF2 missed our pass mark (0.2 eV and 25%, with differences under 50% off and 85% right in sign). RPBE met it. Trends between faces are barely tested. No measured case had a halogen, a precursor or a large ligand, or was on Mo or a silicide.", "That check is of clean faces. Among spectators only two values were checked, water's binding among O on Ru and CO's barrier to burning among O on Rh (with 0.44 of a layer, against the measured 0.5), and the mean absolute error was 0.18 eV (20% of the mean size) in rev-vdW-DF2, 0.33 (37%) in r²SCAN+rVV10, 0.18 (21%) in optB88-vdW and 0.27 (30%) in RPBE. These are too few for a pass.", "A lower arrangement may exist. A fragment that is no step's reactant has seldom had such a start.", "Of 161 random states and tops on covered faces, a search twice as long from another seed found one lower by over 0.1 eV for 29 (18%), by 1.12 eV at most, and only a higher one for 25. It found one for 1 of the 2 that had none.", "In 14 random cases with no spin in the narrower cells, VASP's r²SCAN+rVV10 gave the saddles' heights over their two ends within 0.008 eV of this program's on average (1.0% of their mean size), and 0.04 eV at worst."], "outcome": "The top is a saddle that was converged on DFT's forces, with a negative curvature along its mode. DFT relaxations from its two sides gave the structures before and after it. Those could stop at 0.05 eV/Å, so either may be a shelf and no true minimum.", "top_above_the_reactants_eV": {"covered": {"rev-vdW-DF2": 0.5, "r²SCAN+rVV10": 0.51, "optB88-vdW": 0.55, "RPBE": 0.55, "range": "0.05 eV, 9% of their mean size (0.05 eV without RPBE)"}, "clean": {"rev-vdW-DF2": 0.22, "r²SCAN+rVV10": 0.34, "optB88-vdW": 0.22, "RPBE": 0.21}}, "top_above_the_free_molecule_eV": {"covered": {"rev-vdW-DF2": -0.36, "r²SCAN+rVV10": -0.55, "optB88-vdW": -0.33, "RPBE": 1.53, "range": "2.08 eV, 300% of their mean size (0.22 eV without RPBE)", "signs": "differ, but only by RPBE's"}, "clean": {"rev-vdW-DF2": -3.25, "r²SCAN+rVV10": -3.67, "optB88-vdW": -2.94, "RPBE": -1.89}}, "top_above_the_products_eV": {"covered": {"rev-vdW-DF2": 0.84, "r²SCAN+rVV10": 0.91, "optB88-vdW": 0.9, "RPBE": 0.76, "range": "0.15 eV, 18% of their mean size (0.07 eV without RPBE)"}}, "reaction_energy_eV": {"covered": {"rev-vdW-DF2": -0.34, "r²SCAN+rVV10": -0.4, "optB88-vdW": -0.35, "RPBE": -0.21, "range": "0.19 eV, 58% of their mean size (0.06 eV without RPBE)", "signs": "agree"}}, "rise_of_the_top_from_the_clean_face_eV": {"rev-vdW-DF2": 2.89, "r²SCAN+rVV10": 3.12, "optB88-vdW": 2.61, "RPBE": 3.43, "range": "0.82 eV, 27% of their mean size (0.51 eV without RPBE)", "signs": "agree"}, "entrance": "PET-MAD pressed the molecule through the layer onto the slab and lifted it off in several ways, and DFT relaxed only the highest point of the lowest one or two, with the height of its centre held and springs that keep its bonds from stretching far, which can raise it. A point whose layer then moved by over 0.8 Å is passed over, so the easiest way in may be lower. It lay 6.1 Å from the slab, and at -0.22 eV against the free molecule in rev-vdW-DF2. So no clear barrier over the gas was seen, but the potential may hide one further in. The layer moved by up to 0.5 Å in that relaxation, so a point further in may lie higher.", "rates": {"about": "By transition-state theory, at kT/h over the highest in free energy of the top and the two sides, with no tunnelling, diffusion or count of equivalent paths. Where two fragments meet, a constant is per site, and is to be multiplied by both coverages. The adsorbate's atoms vibrate harmonically on a rigid slab, with imaginary modes and those under 50 cm⁻¹ raised to that, which understates the entropy of what is loosely bound. They leave out the layer's own vibrations and the entropy of its arrangements.", "°C": [200, 300, 400], "forward": {"rev-vdW-DF2_zero_point_change_to_the_top_eV": -0.07, "rev-vdW-DF2_prefactor_over_the_top_at_300_°C_per_s": "3.9e+12", "log10_rate_constant_per_s": {"rev-vdW-DF2": [8.0, 8.9, 9.4], "r²SCAN+rVV10": [7.9, 8.8, 9.4], "optB88-vdW": [7.5, 8.4, 9.1], "RPBE": [7.5, 8.4, 9.1], "range": [0.5, 0.5, 0.3], "range_without_RPBE": [0.5, 0.5, 0.3]}}, "backward": {"rev-vdW-DF2_zero_point_change_to_the_top_eV": -0.05, "rev-vdW-DF2_prefactor_over_the_top_at_300_°C_per_s": "9.2e+12", "log10_rate_constant_per_s": {"rev-vdW-DF2": [4.5, 6.0, 7.1], "r²SCAN+rVV10": [3.8, 5.4, 6.6], "optB88-vdW": [3.9, 5.5, 6.7], "RPBE": [5.3, 6.7, 7.7], "range": [1.5, 1.3, 1.1], "range_without_RPBE": [0.7, 0.6, 0.5]}}, "from_the_gas": {"about": "Of an ideal gas that is trapped at every collision, and then either leaves or takes this step, on 15 sites a nm². It assumes a free way to where the path begins, which may be a ready hole in the layer, so the real chance may be orders of magnitude lower.", "collisions_per_site_and_s_at_10_Pa": [8400.0, 7600.0, 7000.0], "log10_chance_per_collision_if_the_way_in_is_free": {"rev-vdW-DF2": [-1.6, -2.2, -2.6], "r²SCAN+rVV10": [-0.1, -0.7, -1.2], "optB88-vdW": [-1.9, -2.5, -2.9], "RPBE": [-21.7, -18.9, -16.8], "range": [21.6, 18.2, 15.6], "range_without_RPBE": [1.8, 1.8, 1.7]}}}, "in_rev-vdW-DF2": {"apart": {"Si3H8*": "Si to 1 Co and 1 Si; H to 1 Co", "H*": "H to 1 Co", "SiH3SiH2SiH2*": "Si to 1 Co and 1 Si; H to 1 Co"}, "along_the_path": {"before": {"eV_against_the_top_on_the_structures_mesh": -0.48, "parting_Si1–H3_Å": 1.52, "bonded": "Si to 1 Co and 1 Si; H to 1 Co"}, "top": {"eV_against_the_top_on_the_structures_mesh": 0.0, "parting_Si1–H3_Å": 2.02, "bonded": "Si to 1 Co and 1 Si; H to 1 Si; H to 1 Co"}, "after": {"eV_against_the_top_on_the_structures_mesh": -0.83, "parting_Si1–H3_Å": 3.54, "bonded": "Si to 1 Co and 1 Si; H to 1 Co (×2)"}}, "at_the_top": {"bonds_to_the_slab_Å": {"Si1–Co(s)": [2.28], "Si1–Si(s)": [2.4], "H3–Si(s)": [1.68], "H4–Co(s)": [1.57]}, "own_bonds_Å": {"Si1–H2": 1.5, "Si1–H4": 1.72, "Si1–Si5": 2.38, "Si5–H6": 1.51, "Si5–H7": 1.51, "Si5–Si8": 2.37, "Si8–H9": 1.5, "Si8–H10": 1.5, "Si8–H11": 1.5}, "bader_charge_e": -0.51, "bader_charges_e": {"Si1": 1.18, "Si5": 1.21, "Si8": 1.87}, "work_function_eV": {"the_layer_alone": 2.56, "with_it": 2.91}, "wavenumbers_cm-1": "962i 46 70 93 107 152 169 224 240 388 396 440 456 482 498 608 630 670 744 751 847 904 914 925 964 1364 1673 2061 2072 2112 2125 2134 2144", "to_the_nearest_spectators_Å": ["Si5–H(l) 2.40", "H2–C(l) 2.60", "H9–H(l) 2.73"], "structure_Å": "Si1 0.00 0.00 1.84; H2 -1.17 -0.90 2.05; H3 1.56 -1.17 1.30; H4 -0.36 1.64 1.48; Si5 0.57 0.12 4.15; H6 0.83 1.50 4.71; H7 -0.63 -0.39 4.91; Si8 2.38 -1.26 4.79; H9 3.19 -1.70 3.61; H10 3.30 -0.56 5.74; H11 1.88 -2.50 5.48; Si(s) 0.95 -0.80 -0.22; Co(s) -0.12 1.29 -0.03; H(l) 2.21 1.20 2.77; C(l) -2.66 -2.92 2.73; H(l) 4.71 -3.85 2.89"}}, "notes": ["Some of the clean face's values are from a cell of another width.", "The clean face's top is no saddle.", "In RPBE the reactant lies above the free molecule at this structure, so barriers and rates from that state mean little there."], "doubts": ["Some of these results are doubtful; see the notes after them."], "notes_on_the_results": {"doubts": ["On PET-MAD 20 of 56 starts of Si3H8* broke up, so it may split where it reaches the slab, as most of those starts put it in a ready hole in the layer. Its state is only the lowest that stayed whole.", "In rev-vdW-DF2 2 of 4 starts of Si3H8* on the clean face didn't stay as they were. The lowest of those became SiH3SiH2SiH2* + H*, 0.19 eV above the given state, which may be short-lived.", "On PET-MAD 58 of 112 starts of Si3H8* on the clean face broke up, so it may split as it lands. Its state is only the lowest that stayed whole.", "In rev-vdW-DF2 1 of 3 starts of SiH3SiH2SiH2* on the clean face didn't stay as they were. The lowest of those became SiH3SiHSiH2* + H*, 0.14 eV above the given state, which may be short-lived."]}, "run_times": ["a search for a fragment's layers with the learned potential PET-MAD (248 atoms): 10,028 s on 16 vCPUs (AMD EPYC).", "anneals by molecular dynamics, and relaxations with a learned potential, and not DFT (203 atoms): 44 s on one shared H100.", "relaxations with a learned potential, and not DFT (203 atoms): 2 s on one shared H100.", "rev-vdW-DF2 relaxation of a slab in our DFT code, 4 runs (203 atoms): 464 to 829 s each on 16 vCPUs (AMD EPYC).", "rev-vdW-DF2 single point on a slab in our DFT code, with a search for lower electronic states, 3 runs (203 to 214 atoms): 127 to 2,764 s each on 16 vCPUs (AMD EPYC, Intel Xeon).", "a search for a fragment's poses with the learned potential PET-MAD (139 atoms): 1,536 s on 16 vCPUs (AMD EPYC).", "a search for a step's saddles with the learned potential PET-MAD, 2 runs (139 to 214 atoms): 1,821 to 4,782 s each on 16 vCPUs (AMD EPYC, Intel Xeon).", "a search for a fragment's poses among spectators with the learned potential PET-MAD (214 atoms): 3,127 s on 16 vCPUs (AMD EPYC).", "rev-vdW-DF2 search for a saddle and its ends in our DFT code, with the learned potential PET-MAD choosing the steps (214 atoms): 1,983 s on 16 vCPUs (AMD EPYC).", "r²SCAN+rVV10 single point on a slab in our DFT code, with a search for lower electronic states, 2 runs (203 to 214 atoms): 301 to 444 s each on 16 vCPUs (AMD EPYC, Intel Xeon).", "optB88-vdW single point on a slab in our DFT code, with a search for lower electronic states, 2 runs (203 to 214 atoms): 74 to 118 s each on 16 vCPUs (AMD EPYC).", "RPBE single point on a slab in our DFT code, with a search for lower electronic states, 2 runs (203 to 214 atoms): 54 to 82 s each on 16 vCPUs (AMD EPYC).", "rev-vdW-DF2 force constants of an adsorbate by finite differences in our DFT code, 2 runs (214 atoms): 841 to 3,937 s each on 16 vCPUs (AMD EPYC, Intel Xeon)."]}